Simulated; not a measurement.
{"series": "Sn on Si in 3C-SiC", "what_changes": "the dopant's concentration, and with it the shape of its ordered array", "about": "These values are gathered from the members' own records, and the series may have further members that aren't given here. A pair of members is compared in the methods that have both. The methods disagree on it if two put it in opposite orders, each by more than any stated margin, and it's otherwise too close to tell if one is within that margin. Signs are counted likewise. A percentage is null where the mean size is within the margin. Agreement between methods doesn't show that they're right.", "quantities": [{"quantity": "free electrons for each dopant, with holes negative", "methods_and_checks": ["Plane-wave PAW calculations in VASP 6.6.1 (our patched build) of ordered supercells with the undoped lattice, on r²SCAN's structures (with rVV10 in a layered host), with no spin–orbit coupling. Our own script unfolds their bands onto the host's."], "members": [{"member": "0.926% of the Si sites (4.5×10²⁰ cm⁻³)", "r²SCAN": 0.0, "TASK": 0.0, "LAK": 0.0}, {"member": "1.56% of the Si sites (7.6×10²⁰ cm⁻³)", "HSE06": 0.0, "r²SCAN": 0.0, "TASK": 0.0, "LAK": 0.0}, {"member": "3.12% of the Si sites (1.5×10²¹ cm⁻³)", "HSE06": 0.0, "r²SCAN": 0.0, "TASK": 0.0, "LAK": 0.0}, {"member": "3.7% of the Si sites (1.8×10²¹ cm⁻³)", "HSE06": 0.0, "r²SCAN": 0.0, "TASK": 0.0, "LAK": 0.0}, {"member": "6.25% of the Si sites (3.0×10²¹ cm⁻³)", "HSE06": 0.0, "r²SCAN": 0.0, "TASK": 0.0, "LAK": 0.0}], "agreement": {"margin": 0.15, "all methods": {"on_each_member's_sign": {"agree": 0, "disagree": 0, "too_close_to_tell": 5}, "on_each_pair's_order": {"agree": 0, "disagree": 0, "too_close_to_tell": 10}}, "TASK against r²SCAN": {"on_each_member's_sign": {"agree": 0, "disagree": 0, "too_close_to_tell": 5}, "on_each_pair's_order": {"agree": 0, "disagree": 0, "too_close_to_tell": 10}, "mean_difference": 0.0, "mean_absolute_difference_as_percent_of_the_mean_size": null, "mean_absolute_difference_in_changes_between_members_as_percent_of_their_mean_size": null}, "LAK against r²SCAN": {"on_each_member's_sign": {"agree": 0, "disagree": 0, "too_close_to_tell": 5}, "on_each_pair's_order": {"agree": 0, "disagree": 0, "too_close_to_tell": 10}, "mean_difference": 0.0, "mean_absolute_difference_as_percent_of_the_mean_size": null, "mean_absolute_difference_in_changes_between_members_as_percent_of_their_mean_size": null}, "HSE06 against r²SCAN": {"on_each_member's_sign": {"agree": 0, "disagree": 0, "too_close_to_tell": 4}, "on_each_pair's_order": {"agree": 0, "disagree": 0, "too_close_to_tell": 6}, "mean_difference": 0.0, "mean_absolute_difference_as_percent_of_the_mean_size": null, "mean_absolute_difference_in_changes_between_members_as_percent_of_their_mean_size": null}}}, {"quantity": "the gap between the cell's own filled and empty bands, at the undoped lattice, in eV", "methods_and_checks": ["Plane-wave PAW calculations in VASP 6.6.1 (our patched build) of ordered supercells with the undoped lattice, on r²SCAN's structures (with rVV10 in a layered host), with no spin–orbit coupling. Our own script unfolds their bands onto the host's. It's over the k-points that were run, and counts the dopant's own bands. It's negative where they overlap, and isn't given where the carriers are clearly free or a band is partly filled."], "members": [{"member": "0.926% of the Si sites (4.5×10²⁰ cm⁻³)", "r²SCAN": 1.721, "TASK": 1.99, "LAK": 2.128}, {"member": "1.56% of the Si sites (7.6×10²⁰ cm⁻³)", "HSE06": 2.217, "r²SCAN": 1.716, "TASK": 1.984, "LAK": 2.117}, {"member": "3.12% of the Si sites (1.5×10²¹ cm⁻³)", "HSE06": 2.218, "r²SCAN": 1.718, "TASK": 1.988, "LAK": 2.109}, {"member": "3.7% of the Si sites (1.8×10²¹ cm⁻³)", "HSE06": 2.178, "r²SCAN": 1.677, "TASK": 1.947, "LAK": 2.061}, {"member": "6.25% of the Si sites (3.0×10²¹ cm⁻³)", "HSE06": 2.226, "r²SCAN": 1.731, "TASK": 1.999, "LAK": 2.098}], "agreement": {"margin": 0.01, "all methods": {"on_each_member's_sign": {"agree": 5, "disagree": 0}, "on_each_pair's_order": {"agree": 4, "disagree": 2, "too_close_to_tell": 4}}, "TASK against r²SCAN": {"on_each_member's_sign": {"agree": 5, "disagree": 0}, "on_each_pair's_order": {"agree": 6, "disagree": 0, "too_close_to_tell": 4}, "mean_difference": 0.269, "mean_absolute_difference_as_percent_of_the_mean_size": 15.7, "mean_absolute_difference_in_changes_between_members_as_percent_of_their_mean_size": 5.3}, "LAK against r²SCAN": {"on_each_member's_sign": {"agree": 5, "disagree": 0}, "on_each_pair's_order": {"agree": 4, "disagree": 2, "too_close_to_tell": 4}, "mean_difference": 0.39, "mean_absolute_difference_as_percent_of_the_mean_size": 22.8, "mean_absolute_difference_in_changes_between_members_as_percent_of_their_mean_size": 85.8}, "HSE06 against r²SCAN": {"on_each_member's_sign": {"agree": 4, "disagree": 0}, "on_each_pair's_order": {"agree": 3, "disagree": 0, "too_close_to_tell": 3}, "mean_difference": 0.499, "mean_absolute_difference_as_percent_of_the_mean_size": 29.2, "mean_absolute_difference_in_changes_between_members_as_percent_of_their_mean_size": 11.6}}}, {"quantity": "the change in the gap between the host's band edges, at the undoped lattice, in eV", "methods_and_checks": ["Plane-wave PAW calculations in VASP 6.6.1 (our patched build) of ordered supercells with the undoped lattice, on r²SCAN's structures (with rVV10 in a layered host), with no spin–orbit coupling. Our own script unfolds their bands onto the host's. None of these functionals has the carriers' dynamical screening, which narrows a real doped crystal's gap, and only the hybrid has part of their exchange. The gap's narrowing by carriers missed our check: for Si in β-Ga₂O₃ and Zn in GaAs, HSE06 gave only about 12% of that inferred from measurements, and the meta-GGAs about 5%. For 11 isovalent dopants in tetrahedral hosts and In₂O₃, HSE06's change of gap, with the lattice free, always had the measured sign, and a median error of 0.02 eV, or 18% (15 to 34% in the meta-GGAs). It missed our check on the differences between one host's dopants. The array's shape matters. For 147 dopants in two shapes of cell, scaled to one concentration, r²SCAN's change of gap differed by a median of 0.012 eV (28% of it), and for one in ten by over 0.04 eV, or more than its own size. The edges are the host's own, at Γ and at X, and each is the mean of any states that the dopant splits, at one k-point of the cell. Its own states, a split-off one or another valley may lie further into the gap."], "members": [{"member": "0.926% of the Si sites (4.5×10²⁰ cm⁻³)", "r²SCAN": 0.001, "TASK": 0.0, "LAK": -0.006}, {"member": "1.56% of the Si sites (7.6×10²⁰ cm⁻³)", "HSE06": -0.006, "r²SCAN": -0.005, "TASK": -0.006, "LAK": -0.017}, {"member": "3.12% of the Si sites (1.5×10²¹ cm⁻³)", "HSE06": -0.005, "r²SCAN": -0.003, "TASK": -0.002, "LAK": -0.025}, {"member": "3.7% of the Si sites (1.8×10²¹ cm⁻³)", "HSE06": -0.046, "r²SCAN": -0.044, "TASK": -0.043, "LAK": -0.071}, {"member": "6.25% of the Si sites (3.0×10²¹ cm⁻³)", "HSE06": 0.003, "r²SCAN": 0.011, "TASK": 0.01, "LAK": -0.035}], "agreement": {"margin": 0.01, "all methods": {"on_each_member's_sign": {"agree": 1, "disagree": 1, "too_close_to_tell": 3}, "on_each_pair's_order": {"agree": 4, "disagree": 1, "too_close_to_tell": 5}}, "TASK against r²SCAN": {"on_each_member's_sign": {"agree": 1, "disagree": 0, "too_close_to_tell": 4}, "on_each_pair's_order": {"agree": 6, "disagree": 0, "too_close_to_tell": 4}, "mean_difference": -0.0002, "mean_absolute_difference_as_percent_of_the_mean_size": 7.8, "mean_absolute_difference_in_changes_between_members_as_percent_of_their_mean_size": 5.2}, "LAK against r²SCAN": {"on_each_member's_sign": {"agree": 1, "disagree": 1, "too_close_to_tell": 3}, "on_each_pair's_order": {"agree": 4, "disagree": 1, "too_close_to_tell": 5}, "mean_difference": -0.0228, "mean_absolute_difference_as_percent_of_the_mean_size": 178.1, "mean_absolute_difference_in_changes_between_members_as_percent_of_their_mean_size": 80.2}, "HSE06 against r²SCAN": {"on_each_member's_sign": {"agree": 1, "disagree": 0, "too_close_to_tell": 3}, "on_each_pair's_order": {"agree": 3, "disagree": 0, "too_close_to_tell": 3}, "mean_difference": -0.00325, "mean_absolute_difference_as_percent_of_the_mean_size": 20.6, "mean_absolute_difference_in_changes_between_members_as_percent_of_their_mean_size": 12.6}}}, {"quantity": "the change in the gap once the lattice is free, in eV", "methods_and_checks": ["Plane-wave PAW calculations in VASP 6.6.1 (our patched build) of ordered supercells with the undoped lattice, on r²SCAN's structures (with rVV10 in a layered host), with no spin–orbit coupling. Our own script unfolds their bands onto the host's. None of these functionals has the carriers' dynamical screening, which narrows a real doped crystal's gap, and only the hybrid has part of their exchange. The gap's narrowing by carriers missed our check: for Si in β-Ga₂O₃ and Zn in GaAs, HSE06 gave only about 12% of that inferred from measurements, and the meta-GGAs about 5%. For 11 isovalent dopants in tetrahedral hosts and In₂O₃, HSE06's change of gap, with the lattice free, always had the measured sign, and a median error of 0.02 eV, or 18% (15 to 34% in the meta-GGAs). It missed our check on the differences between one host's dopants. The array's shape matters. For 147 dopants in two shapes of cell, scaled to one concentration, r²SCAN's change of gap differed by a median of 0.012 eV (28% of it), and for one in ten by over 0.04 eV, or more than its own size. The edges are the host's own, at Γ and at X, and each is the mean of any states that the dopant splits, at one k-point of the cell. Its own states, a split-off one or another valley may lie further into the gap. To that is added the undoped host's change of gap, in r²SCAN, under the strain that would free the doped cell."], "members": [{"member": "0.926% of the Si sites (4.5×10²⁰ cm⁻³)", "r²SCAN": 0.004, "TASK": 0.003, "LAK": -0.003}, {"member": "1.56% of the Si sites (7.6×10²⁰ cm⁻³)", "HSE06": -0.001, "r²SCAN": 0.0, "TASK": -0.001, "LAK": -0.012}, {"member": "3.12% of the Si sites (1.5×10²¹ cm⁻³)", "HSE06": 0.004, "r²SCAN": 0.007, "TASK": 0.008, "LAK": -0.015}, {"member": "3.7% of the Si sites (1.8×10²¹ cm⁻³)", "HSE06": -0.034, "r²SCAN": -0.032, "TASK": -0.031, "LAK": -0.059}, {"member": "6.25% of the Si sites (3.0×10²¹ cm⁻³)", "HSE06": 0.022, "r²SCAN": 0.03, "TASK": 0.029, "LAK": -0.015}], "agreement": {"margin": 0.01, "all methods": {"on_each_member's_sign": {"agree": 1, "disagree": 1, "too_close_to_tell": 3}, "on_each_pair's_order": {"agree": 4, "disagree": 1, "too_close_to_tell": 5}}, "TASK against r²SCAN": {"on_each_member's_sign": {"agree": 2, "disagree": 0, "too_close_to_tell": 3}, "on_each_pair's_order": {"agree": 7, "disagree": 0, "too_close_to_tell": 3}, "mean_difference": -0.0002, "mean_absolute_difference_as_percent_of_the_mean_size": 6.8, "mean_absolute_difference_in_changes_between_members_as_percent_of_their_mean_size": 4.6}, "LAK against r²SCAN": {"on_each_member's_sign": {"agree": 1, "disagree": 1, "too_close_to_tell": 3}, "on_each_pair's_order": {"agree": 4, "disagree": 1, "too_close_to_tell": 5}, "mean_difference": -0.0226, "mean_absolute_difference_as_percent_of_the_mean_size": 154.8, "mean_absolute_difference_in_changes_between_members_as_percent_of_their_mean_size": 69.5}, "HSE06 against r²SCAN": {"on_each_member's_sign": {"agree": 2, "disagree": 0, "too_close_to_tell": 2}, "on_each_pair's_order": {"agree": 5, "disagree": 0, "too_close_to_tell": 1}, "mean_difference": -0.0035, "mean_absolute_difference_as_percent_of_the_mean_size": 20.3, "mean_absolute_difference_in_changes_between_members_as_percent_of_their_mean_size": 11.4}}}, {"quantity": "the lattice's mean linear strain over the dopants' density, in Å³", "methods_and_checks": ["r²SCAN in VASP 6.6.1 (our patched build): the stress of an ordered supercell, relaxed at the undoped lattice, over the host's stiffness. Against measured lattices, for 17 dopants in Si, Ge, diamond, GaAs, GaSb and two oxides, the median error in the strain over the dopants' density was 0.25 Å³, or 9%, with every sign right, which passed our check. In those oxides, Nb's in SrTiO₃ was 1% too large, and Sn's in In₂O₃ 37% too small. It has no layered host."], "members": [{"member": "0.926% of the Si sites (4.5×10²⁰ cm⁻³)", "r²SCAN": 3.24}, {"member": "1.56% of the Si sites (7.6×10²⁰ cm⁻³)", "r²SCAN": 3.29}, {"member": "3.12% of the Si sites (1.5×10²¹ cm⁻³)", "r²SCAN": 3.29}, {"member": "3.7% of the Si sites (1.8×10²¹ cm⁻³)", "r²SCAN": 3.38}, {"member": "6.25% of the Si sites (3.0×10²¹ cm⁻³)", "r²SCAN": 3.3}]}]}